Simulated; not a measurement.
{"formula": "Ca3SbTe", "space_group": "Cmce", "property": "electric field gradients and quadrupole couplings", "method": {"name": "r²SCAN+rVV10", "program": "dft", "known_error": "In our tests on 74 crystals, 83 quadrupole couplings of various elements lay typically 10% from the measured ones, and within 25% four times in five, though small ones can be far off."}, "notes": ["The gradients are for atoms at rest. Vzz is the tensor's principal value of largest size. A coupling is the size of eQVzz/h, for the isotope's tabulated quadrupole moment Q (Stone, IAEA, INDC(NDS)-0833, 2021). A site's number counts its element's sites in the structure's order.", "Spin–orbit coupling is left out, which can move the gradients at and beside Sb and Te. In our tests it moved some heavy elements' by next to nothing, and Bi's in Bi₂Se₃ by over half.", "The remaining notes are on the crystal's structure and ground state.", "Without spin–orbit coupling, a narrow gap in r²SCAN+rVV10 of a compound of Sb, Te, Hg or Tl can be too wide as well as too narrow."], "structure": {"cell": {"a": 13.09, "b": 11.334, "c": 8.534}, "sites": [["Ca", "8f", 0, 0.0774, 0.2184], ["Ca", "16g", 0.1533, 0.1491, 0.5855], ["Sb", "8e", 0.25, 0.1001, 0.25], ["Te", "8f", 0, 0.1813, 0.8831]], "relaxed_in": "r²SCAN+rVV10", "starting_structure": "a calculated one from the Alexandria database"}, "values": {"sites": {"Ca1": {"Vzz_1e21_V_per_m2": 0.23, "asymmetry": 0.35, "isotope": "43Ca", "quadrupole_coupling_size_MHz": 0.224, "highest_NQR_line_MHz": 0.047}, "Ca2": {"Vzz_1e21_V_per_m2": 1.35, "asymmetry": 0.59, "isotope": "43Ca", "quadrupole_coupling_size_MHz": 1.33, "highest_NQR_line_MHz": 0.274}, "Sb": {"Vzz_1e21_V_per_m2": 7.88, "asymmetry": 0.09, "Vzz_axis": "along b", "isotope": "121Sb", "quadrupole_coupling_size_MHz": 103, "highest_NQR_line_MHz": 31.0}, "Te": {"Vzz_1e21_V_per_m2": 8.72, "asymmetry": 0.25}}}, "ground_state": {"method": "r²SCAN+rVV10", "program": "dft", "energy_above_hull_meV_per_atom": 89, "magnetic_order": "none"}, "notes_on_the_results": {"notes": ["By Löwdin's projections, Sb's p orbital along the axis of Vzz holds 1.42 electrons, and the two across it 1.45 each on average. These counts move charge from anions to cations, so they compare only between sites with like neighbours, and to about 0.03 electron. In our tests an imbalance of under 0.2 electron followed the gradient poorly."]}, "run_times": {"this_property": ["r²SCAN+rVV10 single point with electric field gradients (20 atoms, 72 k-points): 18 s on 16 vCPUs (AMD EPYC).", "r²SCAN+rVV10 single point (20 atoms, 72 k-points): 25 s on 16 vCPUs (AMD EPYC).", "Together these used 11 vCPU-minutes."]}}